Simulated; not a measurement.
{"formula": "Zn4B6O13", "space_group": "I-43m", "property": "point defect", "of": {"defect": "Mn on Zn's site"}, "method": {"name": "HSE06 supercell at one k-point, with the atoms held where r²SCAN left them after a search in PBEsol, and corrected for its size", "program": "VASP 6.6.1, with our DFT code for the band gap and the permittivities, and pydefect 0.10.1 for the correction", "known_error": "Twelve levels of V to Ni in five semiconductors, none an oxide or halide, lay 0.2 eV too near the valence band on average and up to 0.75."}, "notes": ["VASP then ran HSE06 on five of the defect's structures and on the perfect cell, with the atoms held. Those are the states that were stable in r²SCAN or might become so, with any other spin that lay lowest in PBEsol but that neither of the two could hold, and the hybrid hasn't tested any other charge. The valence-band top is the perfect cell's highest level, moved by r²SCAN's step from its k-point to the true top, and the gap of 5.5 eV is HSE06's by our DFT code.", "Only the nearest neighbours are listed, so longer bonds may be left out.", "The remaining notes are on the crystal's structure and ground state.", "The gap in r²SCAN is typically 20 to 30% too narrow, by our tests."], "caution": "Some of these results are doubtful; see the notes after them.", "values": {"host_band_gap_eV": 5.48, "stable_charges": [1, 0], "transition_levels": [{"charges": "+1/0", "above_valence_band_eV": 1.16, "below_conduction_band_eV": 4.32}]}, "structure": {"cell": {"a": 7.462}, "sites": [["Zn", "8c", 0.1527, 0.1527, 0.1527], ["B", "12d", 0.25, 0.5, 0], ["O", "2a", 0, 0, 0], ["O", "24g", 0.14, 0.14, 0.4151]], "relaxed_in": "r²SCAN", "starting_structure": "a measured one from the Crystallography Open Database"}, "ground_state": {"method": "r²SCAN", "program": "our DFT code", "energy_above_hull_meV_per_atom": 0, "magnetic_order": "none"}, "notes_on_the_results": {"notes": ["Charges from +3 to −1 were calculated, in a supercell of 92 atoms whose images lie 10.6 Å apart. There, at one mean-value k-point, away from Γ, VASP relaxed 30 defect structures with PBEsol, and then, with r²SCAN, the best at each charge that the defect held. A relaxation stops, often at its first step in the second functional, once it is predicted to gain under 4 meV more in the first or 8 meV in the second, and that gain is counted. One that runs out of steps may have up to 50 meV left. The size correction (after Kumagai and Oba) uses a static permittivity of 7.3.", "As the Fermi level rises through the gap, the defect's charge goes from +1 to 0. (+1/0) lies 1.16 eV above the valence-band top and 4.32 eV below the conduction-band bottom. No negative state was found to be stable in the gap.", "Counting from the valence-band top, the study from r²SCAN's energies, in the same gap, has (+2/+1) at 0.56 eV; (+1/0) at 1.63 eV.", "At a charge of +1, with four unpaired electrons and 95% of the atoms' spin on one Mn, it has 4 O at 1.84 to 1.98 Å, where Zn had 4 O at 1.97 Å. At a charge of 0, with five unpaired electrons and 96% of the atoms' spin on one Mn, it has 4 O at 2.04 Å, where Zn had 4 O at 1.97 Å.", "In HSE06 some of the charge is in a band at a charge of −1, so that state is left out.", "At a charge of +2 at least one starting structure didn't settle, or rearranged the whole cell, and is left out. Where Mn has a partly filled d or f shell, its levels are less sure, since its structures and spins come from semilocal functionals, and a hybrid too can misplace such a shell.", "HSE06 often makes so wide a gap too narrow, by a few tenths of an eV or, in the widest, by over 2 eV, so levels may lie further from one edge or both than is given, and one just inside the true gap may be missed."]}, "run_times": {"this_property": ["Our DFT code, r²SCAN single point (23 atoms, 4×4×4 k-mesh): 10 s on 4 vCPUs (AMD EPYC).", "Our DFT code, HSE06 single point with band energies (23 atoms, 3×3×3 k-mesh, bands at 1 k-point): 18 s on 16 vCPUs (AMD EPYC).", "Our DFT code, r²SCAN single point with band energies (23 atoms, 5×5×5 k-mesh, bands at 4 k-points): 12 s on 4 vCPUs (AMD EPYC).", "Our DFT code, r²SCAN DFPT Γ-point phonons, permittivity and Born charges with their ground state (23 atoms, 4×4×4 k-mesh, further k-points of its own for the field's response): 81 s on 4 vCPUs (AMD EPYC 9R45).", "pydefect, finite-size charge corrections, 33 runs: 2 to 4 s each on 4 vCPUs, summing to 78 s.", "Its runs, timed or not, include those on the perfect crystal, and the semilocal search for the defect's structures."]}}